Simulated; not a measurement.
{"formula": "MgHgZn2Se4", "space_group": "I-42m", "property": "Bader charges", "method": {"name": "r²SCAN+rVV10, with Bader's analysis of the density", "program": "our DFT code", "known_error": "In our tests on over 100 crystals, our DFT code's and VASP's mean charges of an element differed by 0.01 e in the median, and by about 0.3 e at most, in perchlorates, where our DFT code's match a calculation with all the electrons."}, "notes": ["A Bader charge is not an oxidation state: in a salt it's usually smaller, and in an alloy it also counts how the atoms share the space.", "Our own script averages the atoms' charges, and gives any maximum of the density on a bond between two like atoms of a non-metal or metalloid to those atoms.", "The values leave out spin–orbit coupling.", "The remaining notes are on the crystal's structure and ground state.", "The gap in r²SCAN+rVV10 is typically 20 to 30% too narrow, by our tests.", "With spin–orbit coupling a gap in r²SCAN+rVV10 is usually too narrow, so it needn't be nearer the real one than the gap without."], "values": {"mean_charges_e": {"Mg": 1.64, "Hg": 0.42, "Zn": 0.84, "Se": -0.94}, "mean_basin_volumes_Å3": {"Mg": 6.7, "Hg": 26.4, "Zn": 14.8, "Se": 33.9}}, "structure": {"cell": {"a": 5.789, "c": 11.845}, "sites": [["Mg", "2a", 0, 0, 0], ["Hg", "2b", 0, 0, 0.5], ["Zn", "4d", 0, 0.5, 0.25], ["Se", "8i", 0.2421, 0.2421, 0.1352]], "relaxed_in": "r²SCAN+rVV10", "starting_structure": "a calculated one from the Alexandria database"}, "ground_state": {"method": "r²SCAN+rVV10", "program": "our DFT code", "energy_above_hull_meV_per_atom": 29, "magnetic_order": "none"}, "run_times": {"this_property": ["Our DFT code, r²SCAN+rVV10 single point with Bader charges (8 atoms, 200 k-points): 20 s on 4 vCPUs (AMD EPYC)."]}}